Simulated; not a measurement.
{"formula": "ErCoC2", "space_group": "Amm2", "property": "surface energy and work function", "of": {"face": "(1 1 1)", "terminations": ["C, with C at 0.77 Å and Er at 0.87 Å beneath it as cut", "Co, with Er at 0.29 Å beneath it as cut"]}, "method": {"name": "r²SCAN on a slab", "program": "our DFT code", "known_error": "In our r²SCAN tests, work functions were 0.2 eV too low on average and up to 0.7 (37 faces of 16 crystals), and five elements' mean surface energies within 21% of measurement; compounds' are untested."}, "notes": ["The slab has no spin, so any moment that Co would take up at the face is left out.", "The surface stress is rough: in our test on one face of a metal, it went from 0.8 to 1.9 N/m with the mesh and the thickness.", "The cut breaks 21.6 Er–C (2.60 to 2.62 Å), 16.2 Er–Co (2.87 to 2.91 Å) and 5.4 Co–C (1.91 Å) bonds per nm², for the two new faces together.", "The slab's two sides differ, so its energy and stress are their means, and any pair of numbers is in the order of the terminations.", "The slab is bare and stoichiometric. A learned potential (PET-OMat) chose its cut and starting positions, from which r²SCAN relaxed it, with its middle held. A reconstruction may have been missed, and no other thickness was tried.", "The remaining notes are on the crystal's structure and ground state.", "Er is calculated as trivalent, with its 4f electrons held in the core, so their moment and levels are left out. Its PAW file is pslibrary's, regenerated with an added f projector that was set by agreement with VASP."], "caution": "Some of these results are doubtful; see the notes after them.", "values": {"mean_surface_energy_J_per_m2": 1.75, "work_function_eV": [3.91, 3.33], "mean_tensile_surface_stress_averaged_over_directions_N_per_m": 0.3, "outer_atoms_move_out_from_slab_middle_A": [{"C": -0.31}, {"Co": -0.16}]}, "structure": {"cell": {"a": 3.499, "b": 4.456, "c": 5.933}, "sites": [["Er", "2a", 0, 0, 0], ["Co", "2b", 0.5, 0, 0.3842], ["C", "4e", 0.5, 0.1544, 0.693]], "relaxed_in": "r²SCAN", "starting_structure": "a calculated one from the Materials Project", "slab": {"atoms": 24, "thickness_A": 15.0, "surface_cell": {"a": 3.71, "b": 5.1, "gamma": 78.3}}}, "ground_state": {"method": "r²SCAN", "program": "our DFT code", "energy_above_hull_meV_per_atom": 0, "magnetic_order_without_4f_moments": "none"}, "notes_on_the_results": {"notes": ["Those differ slightly, which adds to the error of any difference between the runs, and can by itself fail a check."]}, "run_times": {"this_property": ["The learned potential PET-OMat, first guess at the structure, which DFT may not use (4 atoms): 9 s on 4 vCPUs (AMD EPYC).", "The learned potential PET-OMat, screening and relaxations of candidate slabs, 3 runs (at most 112 atoms): from 42 s (1 face) to 2.9 min (12 faces) on 16 vCPUs (AMD EPYC), summing to 4.5 min.", "Our DFT code, r²SCAN relaxation in a fixed cell, 4 runs (cell with vacuum): from 25 s (16 atoms, 110 k-points, 5 steps) to 84 s (32 atoms, 60 k-points, 7 steps) on 16 vCPUs (AMD EPYC), summing to 3.3 min.", "Our DFT code, r²SCAN single point, 5 runs: from 15 s (8 atoms, 2,470 k-points) to 70 s (32 atoms, 120 k-points, cell with vacuum) on 16 vCPUs (AMD EPYC), summing to 3.2 min.", "Our DFT code, r²SCAN single point, 2 runs (4 atoms): 45 s (4,560 k-points) and 72 s (4,290 k-points) on 4 vCPUs (AMD EPYC).", "Our DFT code, r²SCAN single point (32 atoms, 130 k-points, cell with vacuum): 3.4 min on 16 vCPUs (AMD EPYC).", "Together these used 4.0 vCPU-hours.", "These runs were for 4 cuts of its faces together."]}}